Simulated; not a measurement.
{"formula": "HgCd4Se5", "space_group": "R3m", "property": "refractive index and optical absorption", "method": {"name": "r²SCAN+rVV10 by independent particles, moved to HSE06's gap, without excitons, local fields, phonons or spin–orbit coupling", "program": "dft", "known_error": "In our tests on 54 crystals with direct gaps over 1.2 eV, it missed the refractive index measured below the gap by 3% on average, while Abbe numbers were about a quarter too high, and absorption near the edge was often only half the measured."}, "notes": ["The remaining notes are on the crystal's structure and ground state.", "The ground state's two gaps alone don't show whether spin–orbit coupling has inverted the bands."], "caution": "Some of these results are doubtful; see the notes after them.", "values": {"refractive_index_at_long_wavelengths": 2.66, "electronic_permittivity": 7.08, "refractive_index_at_589_nm": 2.68, "refractive_index_at_589_nm_by_polarisation": {"across c": 2.65, "along c": 2.75}, "birefringence_at_long_wavelengths": 0.044, "birefringence_at_589_nm": 0.092, "abbe_number": null, "onset_of_direct_absorption_at_1_per_μm_eV": 1.01, "onset_above_band_gap_eV": 0.04, "onset_of_direct_absorption_at_10_per_μm_eV": 2.5, "direct_absorption_at_589_nm_per_μm": 6.8, "efficiency_of_an_ideal_solar_cell_0.5_μm_thick_by_direct_absorption_percent": 29.7}, "structure": {"cell": {"a": 4.322, "c": 52.879}, "sites": [["Hg", "3a", 0, 0, 0], ["Cd", "3a", 0, 0, 0.1997], ["Cd", "3a", 0, 0, 0.4], ["Cd", "3a", 0, 0, 0.5995], ["Cd", "3a", 0, 0, 0.7999], ["Se", "3a", 0, 0, 0.0503], ["Se", "3a", 0, 0, 0.2497], ["Se", "3a", 0, 0, 0.45], ["Se", "3a", 0, 0, 0.6494], ["Se", "3a", 0, 0, 0.8499]], "relaxed_in": "r²SCAN+rVV10", "starting_structure": "a calculated one from the Alexandria database"}, "ground_state": {"method": "r²SCAN+rVV10", "program": "dft", "energy_above_hull_meV_per_atom": 7, "magnetic_order": "none"}, "notes_on_the_results": {"notes": ["Every transition is moved up by 0.50 eV, which makes the least direct gap 0.97 eV, as in HSE06. That is also its band gap.", "The transition across r²SCAN+rVV10's least direct gap, at Γ, is allowed: its Kane energy 2|p|²/m is 5.44 eV, as a mean over polarisations (8.2 across c and 0.00 along c). That is summed over the 2 transitions within about 0.03 eV of the lowest. Another strong transition lies only 0.11 eV higher, and isn't counted.", "Some polarisation reaches 1 per μm at 0.99 eV, and at 1.10 eV all of them do, a spread of 0.11 eV. By axis, it is first reached at 0.99 eV across c and 1.10 eV along c.", "Up to 8 eV, the mean ε₂, smoothed, has peaks of 2.1 at 1.6 eV, 6.3 at 3.8 eV, 11 at 6.1 eV and 7.8 at 7.5 eV.", "Light of 589 nm lies above the direct gap, so the index there is the real part of a complex one, which we haven't tested and which can change fast with the wavelength. The mean index rises by 0.1217 from 656 to 486 nm, for an Abbe number of 13.9, which doesn't count, since the crystal absorbs at or near those wavelengths.", "Sunlight (AM1.5G) offers 49.6 mA/cm² above the band gap of 0.97 eV, of which a film 500 nm thick on a mirror, with no reflection at its front, absorbs 47.1. With only the radiative loss of a perfect absorber with that gap, a film's efficiency would be 29.7%. That is as uncertain as the absorption near the edge.", "The shift exceeds the gap that it corrects, so the strength of the absorption near the edge is uncertain. If p, d or f levels of Hg form a band edge, spin–orbit coupling mixes them, which can shrink the spread between polarisations.", "Spin–orbit coupling, which is left out, narrows the least direct gap by 0.12 eV, and may move the onsets by as much.", "The onsets share the error of HSE06's gap. In our tests on 27 semiconductors to which it gave under 1 eV, HSE06 missed the measured gap by 0.2 eV on average.", "The remaining notes are on the crystal's structure and ground state.", "In r²SCAN+rVV10, a gap as narrow as this crystal's is often half the real one, or less."]}, "run_times": {"this_property": ["HSE06 single point (10 atoms, 64 k-points): 31 s on 16 vCPUs (AMD EPYC).", "r²SCAN+rVV10 single point with independent-particle optics, 2 runs (10 atoms, 128 k-points): 43 s (1 k-point for the optics, 14 empty bands) and 16 min (51 empty bands) on 4 vCPUs (AMD EPYC).", "Together these used 77 vCPU-minutes."]}}